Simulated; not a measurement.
{"formula": "Rb2CeAc2O6", "space_group": "C2/m", "property": "orbital make-up of the electronic states", "method": {"name": "r²SCAN, with Löwdin's projections of the states", "program": "our DFT code", "known_error": "In our tests on 61 crystals, our DFT code and VASP agreed within 0.05 eV on a centre and 1 point on a share nine times in ten, but another choice of orbitals often changes a share by 10 to 60% of itself, and typically moves a centre by 0.1 eV, or by 0.3 for an early metal's d and 0.7 for a metal's p."}, "notes": ["Our DFT code projects the states on free atoms' orbitals, made orthogonal by Löwdin's method, and our own script averages over energy, so counts and shares are approximate.", "A shell's centre is the mean energy of the middle 80% of its filled states, over all its element's atoms, and its marks are the means around their 10% and 90% points. Its count includes its share of the bonds, so a formally empty shell has one too.", "What a shell has below the lowest energy that is counted, as in the 2s bands of N, O and F, is left out, so its count can be short.", "Energies are from the valence-band top, and states are counted down to −12 eV, or −17 for Rb 4p. A shell may have gaps between its marks, so its centre is a mean and needn't be a level. Weight in a distant band can pull a mark far out, and the centre too.", "The shares of the highest filled and the lowest empty state are means over any states that are degenerate with them. Those within 0.3 eV can differ, since a flatter band nearby can outweigh that state.", "The rest of the states lies in shells that aren't named, such as most elements' outer s, or in no orbital, as between the atoms. Most metals' empty p shells aren't projected on, so their neighbours' counts and shares take in part of that weight.", "The d shells of Ce and Ac are wide enough to take in part of the neighbours' states, so their weight in the filled states can be too high.", "The f shell of Ac is empty in the free atom, so its count is mixed in from other states, and its weight in the filled states depends much on the projection.", "These states are calculated without spin–orbit coupling, which would split Ce 4f and Rb 4p.", "The remaining notes are on the crystal's structure and ground state.", "The gap in r²SCAN is typically 20 to 30% too narrow, by our tests.", "With spin–orbit coupling a gap in r²SCAN is usually too narrow, so it needn't be nearer the real one than the gap without."], "values": {"filled_shells": {"Rb 4p": {"electrons_per_atom": 5.9, "centre_eV": -10.04, "lower_mark_eV": -10.3, "upper_mark_eV": -9.9}, "Ce 5d": {"electrons_per_atom": 1.5, "centre_eV": -1.77, "lower_mark_eV": -3.1, "upper_mark_eV": -0.7}, "Ce 4f": {"electrons_per_atom": 0.9, "centre_eV": -0.61, "lower_mark_eV": -1.5, "upper_mark_eV": -0.2}, "Ac 6d": {"electrons_per_atom": 1.1, "centre_eV": -1.5, "lower_mark_eV": -3.7, "upper_mark_eV": -0.5}, "Ac 5f": {"electrons_per_atom": 0.5, "centre_eV": -0.95, "lower_mark_eV": -5.6, "upper_mark_eV": -0.3}, "O 2p": {"electrons_per_atom": 4.8, "centre_eV": -1.04, "lower_mark_eV": -2.1, "upper_mark_eV": -0.2}}, "shares_within_0.3_eV_of_the_valence_band_top_percent": {"O 2p": 84, "Ce 4f": 4, "Ac 5f": 3, "Ac 6d": 1, "Ce 5d": 1, "the rest": 7}, "shares_within_0.3_eV_of_the_conduction_band_bottom_percent": {"Ce 4f": 97, "O 2p": 2, "Ac 6d": 1}, "shares_of_the_highest_filled_state_percent": {"O 2p": 86, "Ac 5f": 2, "Ce 4f": 1, "the rest": 10}, "shares_of_the_lowest_empty_state_percent": {"Ce 4f": 98, "Ac 6d": 1, "the rest": 1}}, "structure": {"cell": {"a": 6.566, "b": 11.241, "c": 6.908, "beta": 106.5}, "sites": [["Rb", "4g", 0, 0.1617, 0], ["Ce", "2c", 0, 0, 0.5], ["Ac", "4h", 0, 0.3355, 0.5], ["O", "4i", 0.2406, 0, 0.3271], ["O", "8j", 0.2011, 0.1592, 0.6668]], "relaxed_in": "r²SCAN", "starting_structure": "a calculated one from the Alexandria database"}, "ground_state": {"method": "r²SCAN", "program": "our DFT code", "energy_above_hull_meV_per_atom": 67, "magnetic_order": "none"}, "notes_on_the_results": {"notes": ["The highest energy at which Rb 4p holds most of the states is −9.79 eV, and the next band begins 7.25 eV above that."]}, "run_times": {"this_property": ["Our DFT code, r²SCAN single point with density of states (11 atoms, 100 k-points, 900-point k-mesh for the density of states): 51 s on 16 vCPUs (Intel Xeon)."]}}